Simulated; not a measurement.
{"formula": "La6Cu2C", "space_group": "P2_1/c", "property": "plasma frequency and Fermi velocity", "method": {"name": "r²SCAN", "program": "The DFT code and BoltzTraP2 26.3.1", "known_error": "In our tests on 28 metals, its plasma frequencies missed the measured ones by 13% in the median and were mostly too high, most of all in the magnets Fe and FeSn, at 1.7 and 2.6 times the measured."}, "notes": ["BoltzTraP2 interpolated the bands from 826 irreducible k-points. The sums over the Fermi surface are at 300 K, without spin–orbit coupling. The plasma frequency is Drude's, unscreened. All electrons are taken to have one mean free path λ, which isn't calculated. Correlations that make electrons heavier are left out."], "values": {"plasma_frequency_eV": 1.92, "rms_fermi_velocity_1e5_m_per_s": 2.26, "resistivity_times_mean_free_path_1e-16_ohm_m2": 32.0, "lowest_plasma_frequency_eV": 1.65, "highest_plasma_frequency_eV": 2.13, "resistivity_times_mean_free_path_along_best_axis_1e-16_ohm_m2": 27.2, "resistivity_times_mean_free_path_along_worst_axis_1e-16_ohm_m2": 41.6}, "structure": {"cell": {"a": 6.831, "b": 7.332, "c": 12.463, "beta": 123.82}, "sites": [["La", "4e", 0.1177, 0.1987, 0.4417], ["La", "4e", 0.2437, 0.6838, 0.4374], ["La", "4e", 0.3647, 0.03, 0.2388], ["Cu", "4e", 0.2022, 0.0903, 0.7512], ["C", "2a", 0, 0, 0]], "relaxed_in": "r²SCAN", "starting_structure": "a calculated one from the Alexandria database"}, "ground_state": {"method": "r²SCAN", "program": "dft", "energy_above_hull_meV_per_atom": 26, "magnetic_order": "none"}, "notes_on_the_results": {"notes": ["The plasma frequency is 2.13 eV along b, 1.96 at 20° from c and 1.65 at 20° from the normal to the bc plane, with a root mean square of 1.92. On their own k-mesh, these sums have 0.80 states per eV and atom at the Fermi level.", "The resistivity times λ is 27.2 × 10⁻¹⁶ Ω m² along b, 30.3 at 17° from c and 41.6 at 17° from the normal to the bc plane, with a harmonic mean of 32.0."]}, "run_times": {"this_property": ["r²SCAN single point with band energies, 7 runs (18 atoms, 90 k-points): from 26 s (bands at 48 k-points) to 2.0 min (bands at 826 k-points) on 16 vCPUs, summing to 8.6 min.", "BoltzTraP2, band interpolation and Boltzmann transport, 4 runs (18 atoms, 13 bands): from 3 s (48 irreducible k-points) to 6 s (826 irreducible k-points) on 4 vCPUs (AMD EPYC), summing to 16 s.", "Together these used 2.3 vCPU-hours."]}}